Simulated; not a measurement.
{"formula": "PtCrHfO6", "space_group": "P4_2nm", "property": "relaxed structure and formation energy", "method": {"name": "r²SCAN", "program": "our DFT code", "known_error": "On oxides and halides in our tests, it missed measured formation enthalpies by 0.07 eV per atom and volumes by 1% on average. Its competing phases and elements may have used any of our builds. Put on one zero, their energies agreed within 0.13 meV per atom in nine of ten, but about one magnetic run in fifty ended in another state."}, "notes": ["A learned potential took the relaxation's first steps, and DFT finished it. No distortion of lower symmetry was looked for, except any that an order of spins or orbitals brings, so the crystal may be unstable against one.", "The values with spin–orbit coupling rest on a further run, with no atom moved and the spins started along c. All the others leave it out. In our tests on six compounds, our DFT code and VASP differed by 0.01 eV per atom on average in the coupling's effect on the formation energy.", "The hull is built from a list of measured and predicted phases of these elements, in the same method. Most of those were relaxed by a learned potential and then loosely by DFT, which in a few left the potential's cell as it was.", "In our tests the cohesive energies of 22 transition metals missed by 0.4 eV per atom on average, and a compound carries its elements' errors in proportion.", "A label such as O1 counts that element's sites, in the structure's order.", "Our list of phases has no other structure of this formula, so none was compared.", "r²SCAN can choose the wrong magnetic order, or give one to a crystal that really has none."], "caution": "Some of these results are doubtful; see the notes after them.", "values": {"formation_energy_eV_per_atom": -2.125, "energy_above_hull_meV_per_atom": 82, "cohesive_energy_eV_per_atom": 5.74, "band_gap_eV": 0.11, "gap_is_direct": true, "least_direct_gap_eV": 0.11, "density_g_per_cm3": 8.76, "volume_Å3_per_atom": 10.98, "magnetic_order": "ferromagnetic", "kind_of_order_is_decided_in_this_method": true, "net_moment_μB_per_formula_unit": 2.0, "formation_energy_with_spin_orbit_eV_per_atom": -2.136, "band_gap_with_spin_orbit_eV": 0.1, "dimensions_of_bonding": 3, "is_polar": true, "nearest_neighbours_Å": {"Cr–O": 1.91, "Pt–O": 1.99, "Hf–O": 2.05}, "neighbours": {"Pt": "6 O (2 at 1.99, 2 at 2.00 and 2 at 2.03 Å) [PtO₆ octahedron, angles 74 to 101°]", "Cr": "6 O (2 at 1.91 and 4 at 1.94 Å) [CrO₆ octahedron, angles 77 to 100°]", "Hf": "6 O (2 at 2.05, 2 at 2.06 and 2 at 2.07 Å) [HfO₆ octahedron, angles 77 to 100°]", "O1": "1 Cr at 1.94 Å, 1 Pt at 2.00 Å and 1 Hf at 2.06 Å", "O2": "1 Cr at 1.94 Å, 1 Pt at 1.99 Å and 1 Hf at 2.05 Å", "O3": "1 Cr at 1.91 Å, 1 Pt at 2.03 Å and 1 Hf at 2.07 Å"}, "shortest_distances_of_other_pairs_Å": {"Cr–Hf": 3.06, "Pt–Hf": 3.06, "Pt–Cr": 3.11}, "lowest_mixture_of_other_formulas": [{"formula": "PtCrO4", "space_group": "I4_1md", "share_of_atoms": 0.667, "formation_energy_eV_per_atom": -1.409, "structure_is_from": "OQMD"}, {"formula": "HfO2", "space_group": "P2_1/c", "share_of_atoms": 0.333, "formation_energy_eV_per_atom": -3.802, "structure_is_from": "the Materials Project"}], "energy_above_that_mixture_meV_per_atom": 82}, "structure": {"cell": {"a": 4.626, "c": 9.236}, "sites": [["Pt", "2a", 0, 0, 0], ["Cr", "2a", 0, 0, 0.3372], ["Hf", "2a", 0, 0, 0.6685], ["O", "4c", 0.1847, 0.1847, 0.173], ["O", "4c", 0.1955, 0.1955, 0.4951], ["O", "4c", 0.2086, 0.2086, 0.8366]], "relaxed_in": "r²SCAN", "before_relaxation": {"source": "a calculated one from the Alexandria database", "space_group": "P4_2nm", "cell": {"a": 4.7, "c": 9.405}, "sites": [["Pt", "2a", 0, 0, 0], ["Cr", "2a", 0, 0, 0.3357], ["Hf", "2a", 0, 0, 0.6677], ["O", "4c", 0.1866, 0.1866, 0.1686], ["O", "4c", 0.1992, 0.1992, 0.4984], ["O", "4c", 0.1993, 0.1993, 0.8358]]}}, "notes_on_the_results": {"notes": ["Through its 6 O, Pt shares edges with 1 Cr and 1 Hf, and corners with 4 Cr and 4 Hf. Through its 6 O, Cr shares edges with 1 Pt and 1 Hf, and corners with 4 Pt and 4 Hf. Through its 6 O, Hf shares edges with 1 Pt and 1 Cr, and corners with 4 Pt and 4 Cr.", "The formation energy is relative to fcc Pt, antiferromagnetic bcc Cr, hcp Hf and O₂ molecules.", "The band gap is direct, at Γ. Both edges of the gap belong to the majority spin.", "Spin–orbit coupling changes the gap by at most a third, and on average narrows the direct gaps by under a third of the least one, so the bands are taken not to be inverted by it.", "Without a U, the gap in r²SCAN of a compound with moments on an open d shell can be several times too narrow."]}, "run_times": {"relaxation_and_ground_state": ["The learned potential PET-OMat, first guess at the structure, which DFT may not use (18 atoms): 7 s on 4 vCPUs (Intel Xeon).", "Our DFT code, r²SCAN single point, 9 runs (18 atoms): from 13 s (100 k-points, light settings) to 43 s (192 k-points, spin-polarised) on 4 vCPUs (AMD EPYC), summing to 4.0 min.", "Our DFT code, r²SCAN single point, 16 runs (spin-polarised): from 14 s (18 atoms, 256 k-points, light settings) to 2.5 min (72 atoms, 64 k-points) on 16 vCPUs (AMD EPYC), summing to 11 min.", "Our DFT code, r²SCAN relaxation, 5 runs (spin-polarised): from 21 s (18 atoms, 100 k-points, 5 steps) to 2.2 min (72 atoms, 30 k-points, 4 steps) on 16 vCPUs (AMD EPYC), summing to 4.2 min.", "Our DFT code, r²SCAN single point with band energies, 2 runs (18 atoms, 256 k-points, spin-polarised): 16 s (bands at 3 k-points) and 26 s (bands at 65 k-points) on 16 vCPUs (AMD EPYC).", "Our DFT code, r²SCAN single point with band energies (18 atoms, 64 k-points, bands at 15 k-points, spin-polarised): 30 s on 4 vCPUs (AMD EPYC).", "Our DFT code, r²SCAN+SOC single point with band energies, 2 runs (18 atoms, 64 k-points): 22 s (bands at 15 k-points) and 30 s (with a search for the band edges over many further k-points) on 16 vCPUs (AMD EPYC).", "Together these used 4.8 vCPU-hours."]}}